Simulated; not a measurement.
{"formula": "Sc4GeTe2S", "space_group": "P2/m", "property": "orbital make-up of the electronic states", "method": {"name": "r²SCAN, with Löwdin's projections of the states", "program": "our DFT code", "known_error": "In our tests on 61 crystals, our DFT code and VASP agreed within 0.05 eV on a centre and 1 point on a share nine times in ten, but another choice of orbitals often changes a share by 10 to 60% of itself, and typically moves a centre by 0.1 eV, or by 0.3 for an early metal's d and 0.7 for a metal's p."}, "notes": ["Our DFT code projects the states on free atoms' orbitals, made orthogonal by Löwdin's method, and our own script averages over energy, so counts and shares are approximate.", "A shell's centre is the mean energy of the middle 80% of its filled states, over all its element's atoms, and its marks are the means around their 10% and 90% points. Its count includes its share of the bonds, so a formally empty shell has one too.", "Energies are from the Fermi level, and states are counted down to −17 eV. A shell may have gaps between its marks, so its centre is a mean and needn't be a level. Weight in a distant band can pull a mark far out, and the centre too.", "Densities of states are of both spins, and are converged to about 5%, except beside narrow peaks and in dips. Those at the Fermi level are averaged over about 0.1 eV, so beside a steep edge they take in its tail.", "The rest of the states lies in shells that aren't named, such as most elements' outer s, or in no orbital, as between the atoms. Most metals' empty p shells aren't projected on, so their neighbours' counts and shares take in part of that weight.", "The d shell of Sc is wide enough to take in part of the neighbours' states, so its weight in the filled states and at the Fermi level can be too high.", "These states are calculated without spin–orbit coupling, which would split Te 5p."], "structure": {"cell": {"a": 6.822, "b": 3.943, "c": 7.024, "beta": 108.99}, "sites": [["Sc", "2m", 0.2645, 0, 0.7923], ["Sc", "2n", 0.237, 0.5, 0.2137], ["Ge", "1a", 0, 0, 0], ["Te", "1f", 0, 0.5, 0.5], ["Te", "1g", 0.5, 0, 0.5], ["S", "1e", 0.5, 0.5, 0]], "relaxed_in": "r²SCAN", "starting_structure": "a calculated one from the Alexandria database"}, "values": {"filled_shells": {"Sc 3d": {"electrons_per_atom": 1.9, "centre_eV": -2.78, "lower_mark_eV": -7.5, "upper_mark_eV": -0.3}, "Ge 4s": {"electrons_per_atom": 1.4, "centre_eV": -8.84, "lower_mark_eV": -9.2, "upper_mark_eV": -7.3}, "Ge 4p": {"electrons_per_atom": 3.4, "centre_eV": -2.3, "lower_mark_eV": -4.5, "upper_mark_eV": -1.5}, "Te 5s": {"electrons_per_atom": 1.7, "centre_eV": -12.37, "lower_mark_eV": -12.9, "upper_mark_eV": -11.3}, "Te 5p": {"electrons_per_atom": 4.7, "centre_eV": -3.97, "lower_mark_eV": -5.6, "upper_mark_eV": -2.3}, "S 3p": {"electrons_per_atom": 4.8, "centre_eV": -5.39, "lower_mark_eV": -6.2, "upper_mark_eV": -4.0}}, "states_at_the_fermi_level_per_eV_per_atom": 0.41, "mean_states_per_eV_per_atom_in_ranges_from_the_fermi_level": {"−1.5 to 0 eV": 0.24, "−0.3 to 0 eV": 0.42, "0 to 0.3 eV": 0.45, "0 to 1.5 eV": 0.86}, "shares_at_the_fermi_level_percent": {"Sc 3d": 85, "Te 5p": 4, "Ge 4p": 2, "S 3p": 1, "the rest": 6}, "states_at_the_fermi_level_per_eV_per_atom_of_its_element": {"Sc 3d": 0.71, "Ge 4s": 0.004, "Ge 4p": 0.077, "Te 5s": 0.004, "Te 5p": 0.072, "S 3p": 0.035}}, "ground_state": {"method": "r²SCAN", "program": "our DFT code", "energy_above_hull_meV_per_atom": 22, "magnetic_order": "none"}, "notes_on_the_results": {"notes": ["Within 1.5 eV of the Fermi level the density of states, per eV and atom and averaged over about 0.1 eV, is highest (1.98) at the upper end of that range. Within 1.5 eV of the Fermi level it is lowest (0.091) at −0.90 eV."]}, "run_times": {"this_property": ["Our DFT code, r²SCAN single point with density of states (8 atoms, 324 k-points, 1,700-point k-mesh for the density of states): 36 s on 16 vCPUs (AMD EPYC)."]}}